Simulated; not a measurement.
{"formula": "Ag2MgGeS4", "space_group": "I-4", "property": "electric field gradients and quadrupole couplings", "method": {"name": "r²SCAN", "program": "dft", "known_error": "In our tests on 74 crystals, 83 quadrupole couplings of various elements lay typically 10% from the measured ones, and within 25% four times in five, though small ones can be far off."}, "notes": ["The gradients are for atoms at rest. Vzz is the tensor's principal value of largest size. A coupling is the size of eQVzz/h, for the isotope's tabulated quadrupole moment Q (Stone, IAEA, INDC(NDS)-0833, 2021). A site's number counts its element's sites in the structure's order.", "The remaining notes are on the crystal's structure and ground state.", "r²SCAN puts Cu's and Ag's filled d levels too high, so such a compound's gap is typically 0.6 to 1.1 eV too narrow, and can close."], "structure": {"cell": {"a": 5.756, "c": 10.804}, "sites": [["Ag", "2a", 0, 0, 0], ["Ag", "2c", 0, 0.5, 0.25], ["Mg", "2b", 0, 0, 0.5], ["Ge", "2d", 0, 0.5, 0.75], ["S", "8g", 0.217, 0.269, 0.6314]], "relaxed_in": "r²SCAN", "starting_structure": "a calculated one, made by putting other elements into a structure from the Materials Project or the Crystallography Open Database and relaxing it with the learned potential PET-OMat"}, "values": {"sites": {"Ag1": {"Vzz_1e21_V_per_m2": -0.063, "asymmetry": 0.0}, "Ag2": {"Vzz_1e21_V_per_m2": 8.11, "asymmetry": 0.0}, "Mg": {"Vzz_1e21_V_per_m2": -0.31, "asymmetry": 0.0, "Vzz_axis": "along c", "isotope": "25Mg", "quadrupole_coupling_size_MHz": 1.51, "highest_NQR_line_MHz": 0.453}, "Ge": {"Vzz_1e21_V_per_m2": -0.195, "asymmetry": 0.0, "isotope": "73Ge", "quadrupole_coupling_size_MHz": 0.925, "highest_NQR_line_MHz": 0.154}, "S": {"Vzz_1e21_V_per_m2": 13.6, "asymmetry": 0.05, "isotope": "33S", "quadrupole_coupling_size_MHz": 22.8, "highest_NQR_line_MHz": 11.4}}}, "ground_state": {"method": "r²SCAN", "program": "dft", "energy_above_hull_meV_per_atom": 3, "magnetic_order": "none"}, "run_times": {"this_property": ["r²SCAN single point with electric field gradients (8 atoms, 245 k-points): 7 s on 4 vCPUs (AMD EPYC)."]}}